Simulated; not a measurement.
{"material": "amorphous SiO₂/largely crystalline HfO₂ with an oxide layer of 75% Gd and 25% In", "family": "dipole layers between amorphous silica and largely crystalline hafnia", "design": {"dopant": "Gd", "codopant": "In", "share": 25}, "added_cations_1e14_per_cm2": {"Gd": 5.44, "In": 1.81}, "method": "Learned potentials made this structure. NEP89 quenched the two films, and PET-MAD relaxed them, and then, with every mass set to 25 u, melted the middle of the stack at 5000 K, held it at 3200 K for 4.5 ps, cooled it to 1400 K in 9 ps and then to 100 K, and relaxed it. r²SCAN in VASP at 420 eV (PAW, Γ point, dipole correction) then relaxed it for up to 12 steps, towards 0.12 eV/Å. Atoms tagged 0 stayed where the potentials put them, and those tagged 2 moved as one body. A threshold shift is the vacuum step of a blank, which is the same stack with a layer of HfO₂, less this stack's. The learned potential is poor for open 4f shells, so it melted Y in place of Gd, and only the DFT relaxation tells the two apart. There Gd is trivalent, with its 4f electrons held in the core, so their levels are left out of the gap. Our DFT code has no PAW file of Eu, Gd or Yb with 4f in the core, so VASP calculated these cells. The undoped ones are our DFT code's.", "check_against_measurements": "This method missed its check: for six elements, differences between mean shifts were 0.32 V off, where 0.25 was allowed and predicting no change gives 0.44. That supports a large change's direction, and not its size. The other quantities are unchecked. Measured with Gd alone, in other stacks: about −0.35 V from a cap of unknown dose, though +0.11 V without the gate's silicon overlayer (Caraveo-Frescas et al., Applied Physics Letters, 2012). No measured shift was compared for In.", "limits": "There is no silicon channel, gate metal or fixed charge, and the layer was put at the interface by hand. The potentials have no explicit long-range electrostatics. PET-MAD's energies favour large dipoles more than r²SCAN's do, so it probably exaggerates differences between layers. The slab's free faces can set its gap. The melt's height is fixed by an assumed volume for each oxide, which the added thickness mostly repeats.", "note": "This is one small glass. Its step scatters from glass to glass by 0.6 to 1.2 V, depending on the layer, so only the mean of many is a prediction. A state's shares are of its weight inside VASP's PAW spheres, and another division would give other shares.", "zero_of_the_shifts": "The blank only adds HfO₂ to HfO₂, which should shift nothing, yet its vacuum step lies 0.26 ± 0.05 V from that of the stack with no layer, for an unknown cause. So the zero of these shifts is unsure by about that much, and those from the blank were mostly more negative than the measured ones.", "threshold_shift_of_all_cells_V": {"mean": -0.324, "standard_error": 0.075, "cells": 127, "mean_from_the_stack_with_no_layer": -0.064}, "r2SCAN": {"vacuum_step_hafnia_less_silica_eV": -1.895, "slab_gap_eV": 3.746, "highest_filled_state_shares": {"O": 0.91, "Si": 0.02, "Hf": 0.0, "Gd": 0.07, "In": 0.0}, "lowest_empty_state_shares": {"O": 0.24, "Si": 0.01, "Hf": 0.53, "Gd": 0.08, "In": 0.14}, "threshold_shift_V": 0.22, "largest_force_left_eV_per_angstrom": 0.076, "dopants": {"Gd": {"effective_coordination_number": 5.0, "oxygen_bond_angstrom": 2.268, "share_of_its_oxygens_on_Si": 0.71, "share_of_its_oxygens_on_Hf": 0.36}, "In": {"effective_coordination_number": 4.64, "oxygen_bond_angstrom": 2.131, "share_of_its_oxygens_on_Si": 0.56, "share_of_its_oxygens_on_Hf": 0.44}}, "Si_O_Si_bridges": 37, "oxygens_on_one_Si": 22, "O_O_bonds": 0}, "structure_from_the_learned_potentials": {"cell_angstrom": [10.5, 10.5, 29.0], "elements": "O O O Si O O O Si Si Si O O O O Si O O O O O O O O O O Si Si O O O Si Si O Si O O Si O O O Si Si Si O Si O O Si O O O O O O O O Si O Si O O Si Si O Si O Si Si O Si O O O Hf O O Hf O O Hf O O O Hf O O Hf Hf Hf O O Hf Hf O O O Hf Hf O O O O O O O Hf O Hf Hf Hf O O O O O O O Hf O O Hf O O Hf O Hf O O O Hf Hf O Hf O O O O O O O O Hf Hf O Gd O O Gd O O In O O O Gd O O O Gd Gd Gd O O In", "tags": "10011101101011011000001010011010111000100000101001110010001011000011011122122111111212222111221121222212211112121222111122112111111121211222212111111111111111111111", "positions_angstrom": [[9.794, 9.605, 13.549], [8.244, 7.063, 5.02], [1.873, 1.411, 6.839], [6.214, 1.29, 15.888], [1.563, 5.596, 12.679], [2.194, 6.196, 10.046], [1.326, 9.439, 7.108], [5.265, 6.775, 11.231], [9.667, 2.527, 9.492], [7.905, 9.722, 8.315], [7.82, 9.71, 11.964], [9.821, 8.393, 6.298], [6.383, 6.02, 12.117], [10.335, 1.413, 14.91], [4.308, 3.884, 6.228], [9.261, 7.444, 11.802], [6.062, 3.305, 9.741], [9.495, 9.501, 8.645], [7.973, 9.884, 5.104], [5.726, 4.216, 5.505], [7.394, 2.097, 5.372], [3.8, 10.243, 7.333], [1.952, 10.386, 15.103], [7.485, 3.846, 7.421], [7.653, 5.936, 9.294], [7.238, 3.66, 5.808], [0.405, 1.994, 6.588], [2.076, 0.335, 11.809], [8.289, 1.847, 10.104], [1.698, 5.361, 7.575], [9.3, 5.387, 14.741], [2.68, 9.256, 7.956], [3.671, 3.879, 10.528], [1.557, 9.514, 11.023], [0.365, 2.274, 10.582], [7.784, 0.582, 7.434], [1.443, 4.853, 6.044], [3.001, 4.612, 5.534], [7.052, 3.084, 12.134], [8.394, 4.509, 5.03], [8.338, 4.94, 8.279], [3.43, 1.327, 7.229], [1.965, 6.646, 8.514], [0.536, 7.417, 8.571], [6.489, 9.765, 11.027], [4.382, 4.26, 7.832], [9.334, 4.135, 9.396], [0.031, 8.687, 7.701], [7.431, 8.528, 7.277], [2.242, 9.651, 9.53], [10.479, 4.284, 14.906], [5.965, 0.843, 11.103], [0.649, 3.451, 5.952], [0.347, 5.81, 5.241], [6.916, 9.651, 9.504], [4.195, 2.248, 6.141], [9.213, 5.822, 5.556], [9.158, 5.789, 7.183], [6.8, 2.274, 10.77], [9.852, 1.128, 5.708], [3.878, 6.656, 12.046], [1.508, 1.428, 15.123], [8.248, 0.815, 5.88], [3.086, 7.684, 7.895], [8.273, 8.459, 5.861], [10.147, 2.132, 7.984], [2.327, 6.55, 11.64], [4.788, 4.341, 9.443], [3.798, 1.894, 8.701], [9.278, 8.975, 12.112], [10.408, 9.794, 11.162], [5.078, 5.937, 9.825], [9.278, 1.106, 21.704], [5.355, 9.943, 22.405], [1.612, 8.114, 17.781], [4.081, 2.8, 23.603], [5.554, 6.264, 22.093], [9.26, 10.091, 19.814], [9.634, 7.928, 21.277], [10.157, 8.67, 18.602], [5.854, 7.125, 17.263], [0.167, 4.001, 17.753], [7.993, 2.808, 18.585], [2.974, 7.826, 23.349], [5.555, 0.025, 15.117], [1.186, 4.476, 21.91], [5.448, 2.73, 22.062], [7.908, 1.064, 23.241], [0.516, 6.473, 21.892], [3.807, 7.972, 15.727], [5.8, 9.551, 20.334], [4.922, 0.72, 19.254], [2.734, 4.479, 23.212], [3.535, 9.781, 23.798], [8.832, 3.842, 21.216], [7.263, 7.054, 21.047], [0.116, 2.674, 22.169], [9.221, 1.535, 19.521], [6.153, 8.212, 22.894], [7.003, 6.051, 23.59], [3.94, 4.384, 21.567], [6.468, 4.449, 21.686], [2.235, 4.092, 19.069], [8.868, 9.585, 23.203], [1.28, 8.421, 22.44], [8.125, 6.877, 16.9], [2.042, 5.834, 16.176], [1.51, 2.361, 18.343], [7.327, 4.266, 19.714], [8.129, 7.685, 22.764], [3.124, 1.275, 18.929], [9.277, 2.733, 23.722], [0.426, 2.299, 20.154], [1.603, 2.809, 23.775], [1.704, 6.235, 23.654], [1.258, 0.818, 22.234], [3.288, 6.342, 18.437], [2.722, 8.16, 19.426], [1.967, 2.341, 16.364], [5.313, 6.066, 19.998], [10.365, 9.914, 21.641], [4.008, 7.854, 21.691], [9.651, 6.899, 15.212], [1.188, 5.684, 18.079], [6.292, 0.12, 23.98], [4.151, 5.969, 16.482], [1.355, 6.64, 20.034], [1.202, 9.392, 19.936], [4.866, 4.444, 17.581], [6.382, 7.773, 19.353], [4.114, 4.558, 19.374], [4.372, 9.123, 18.403], [8.04, 4.377, 23.088], [10.25, 1.353, 17.859], [6.571, 1.002, 21.676], [9.925, 6.724, 17.974], [7.279, 8.499, 15.79], [6.802, 2.816, 23.571], [9.433, 6.11, 23.1], [3.958, 1.004, 21.727], [4.159, 6.092, 23.612], [5.291, 9.023, 16.431], [2.833, 1.2, 23.373], [5.489, 2.858, 19.879], [9.315, 2.904, 16.421], [10.125, 9.237, 16.7], [5.731, 0.826, 17.459], [1.431, 8.349, 15.623], [1.879, 2.349, 13.75], [7.574, 5.772, 18.596], [2.082, 4.472, 14.375], [8.141, 4.974, 15.913], [7.857, 1.142, 15.984], [1.787, 8.114, 11.763], [8.38, 5.598, 11.279], [5.557, 8.437, 11.213], [8.466, 5.033, 13.417], [5.981, 2.72, 15.248], [6.276, 4.292, 13.807], [2.704, 2.065, 10.438], [0.18, 1.185, 12.636], [7.995, 8.378, 18.401], [4.193, 4.977, 14.704], [8.758, 9.923, 15.338]]}, "structure_after_r2SCAN": {"cell_angstrom": [10.5, 10.5, 29.0], "elements": "O O O Si O O O Si Si Si O O O O Si O O O O O O O O O O Si Si O O O Si Si O Si O O Si O O O Si Si Si O Si O O Si O O O O O O O O Si O Si O O Si Si O Si O Si Si O Si O O O Hf O O Hf O O Hf O O O Hf O O Hf Hf Hf O O Hf Hf O O O Hf Hf O O O O O O O Hf O Hf Hf Hf O O O O O O O Hf O O Hf O O Hf O Hf O O O Hf Hf O Hf O O O O O O O O Hf Hf O Gd O O Gd O O In O O O Gd O O O Gd Gd Gd O O In", "tags": "10011101101011011000001010011010111000100000101001110010001011000011011122122111111212222111221121222212211112121222111122112111111121211222212111111111111111111111", "positions_angstrom": [[9.936, 9.741, 13.443], [8.244, 7.063, 5.02], [1.873, 1.411, 6.839], [6.485, 1.372, 15.775], [1.691, 5.64, 12.689], [2.206, 6.209, 10.045], [1.326, 9.439, 7.108], [5.359, 6.828, 11.196], [9.708, 2.558, 9.476], [7.905, 9.722, 8.315], [7.898, 9.764, 11.923], [9.821, 8.393, 6.298], [6.511, 6.088, 12.056], [10.638, 1.472, 14.851], [4.308, 3.884, 6.228], [9.392, 7.532, 11.781], [6.118, 3.346, 9.73], [9.495, 9.501, 8.645], [7.973, 9.884, 5.104], [5.726, 4.216, 5.505], [7.394, 2.097, 5.372], [3.8, 10.243, 7.333], [2.268, 10.45, 14.989], [7.485, 3.846, 7.421], [7.646, 5.96, 9.259], [7.238, 3.66, 5.808], [0.405, 1.994, 6.588], [2.133, 0.342, 11.807], [8.347, 1.861, 10.081], [1.698, 5.361, 7.575], [9.606, 5.477, 14.597], [2.68, 9.256, 7.956], [3.771, 3.966, 10.558], [1.615, 9.538, 11.005], [0.429, 2.36, 10.542], [7.784, 0.582, 7.434], [1.443, 4.853, 6.044], [3.001, 4.612, 5.534], [7.192, 3.123, 12.098], [8.394, 4.509, 5.03], [8.338, 4.94, 8.279], [3.43, 1.327, 7.229], [1.965, 6.646, 8.514], [0.536, 7.417, 8.571], [6.536, 9.824, 11.034], [4.382, 4.26, 7.832], [9.363, 4.16, 9.364], [0.031, 8.687, 7.701], [7.431, 8.528, 7.277], [2.293, 9.649, 9.524], [10.761, 4.36, 14.811], [6.024, 0.905, 11.111], [0.649, 3.451, 5.952], [0.347, 5.81, 5.241], [6.915, 9.696, 9.5], [4.195, 2.248, 6.141], [9.213, 5.822, 5.556], [9.158, 5.789, 7.183], [6.873, 2.318, 10.748], [9.852, 1.128, 5.708], [3.966, 6.712, 12.002], [1.824, 1.489, 14.966], [8.248, 0.815, 5.88], [3.086, 7.684, 7.895], [8.273, 8.459, 5.861], [10.147, 2.132, 7.984], [2.411, 6.591, 11.622], [4.853, 4.4, 9.427], [3.798, 1.894, 8.701], [9.37, 9.069, 12.048], [10.478, 9.854, 11.062], [5.129, 6.002, 9.784], [9.711, 1.217, 21.52], [5.787, 10.053, 22.221], [1.978, 8.175, 17.633], [4.514, 2.911, 23.418], [5.986, 6.374, 21.908], [9.698, 10.208, 19.654], [10.062, 8.036, 21.087], [10.544, 8.726, 18.495], [6.228, 7.232, 17.143], [0.535, 4.088, 17.648], [8.374, 2.919, 18.461], [3.407, 7.936, 23.165], [5.847, 0.098, 14.996], [1.619, 4.587, 21.725], [5.88, 2.841, 21.878], [8.341, 1.174, 23.056], [0.949, 6.583, 21.708], [4.169, 8.032, 15.611], [6.195, 9.665, 20.16], [5.274, 0.831, 19.134], [3.167, 4.59, 23.028], [3.968, 9.891, 23.613], [9.256, 3.955, 21.039], [7.671, 7.18, 20.87], [0.548, 2.785, 21.985], [9.616, 1.649, 19.382], [6.586, 8.322, 22.71], [7.435, 6.161, 23.405], [4.373, 4.494, 21.382], [6.901, 4.559, 21.501], [2.659, 4.169, 18.856], [9.301, 9.695, 23.018], [1.712, 8.531, 22.255], [8.512, 7.002, 16.748], [2.396, 5.891, 16.081], [1.879, 2.458, 18.167], [7.716, 4.402, 19.547], [8.562, 7.795, 22.58], [3.49, 1.368, 18.742], [9.71, 2.844, 23.538], [0.841, 2.403, 19.982], [2.036, 2.92, 23.59], [2.137, 6.345, 23.469], [1.691, 0.928, 22.05], [3.675, 6.428, 18.308], [3.115, 8.252, 19.232], [2.31, 2.453, 16.173], [5.755, 6.13, 19.827], [10.798, 10.024, 21.456], [4.44, 7.964, 21.506], [9.985, 6.991, 15.048], [1.559, 5.759, 17.948], [6.724, 0.231, 23.796], [4.506, 6.072, 16.375], [1.728, 6.737, 19.858], [1.608, 9.475, 19.781], [5.3, 4.574, 17.447], [6.765, 7.868, 19.183], [4.517, 4.643, 19.216], [4.731, 9.192, 18.269], [8.473, 4.487, 22.903], [10.617, 1.46, 17.717], [7.004, 1.112, 21.491], [10.31, 6.805, 17.801], [7.619, 8.608, 15.679], [7.234, 2.926, 23.386], [9.865, 6.22, 22.916], [4.39, 1.114, 21.542], [4.592, 6.202, 23.427], [5.636, 9.105, 16.3], [3.266, 1.31, 23.189], [5.866, 2.942, 19.718], [9.604, 3.023, 16.316], [10.467, 9.291, 16.6], [6.077, 0.875, 17.348], [1.75, 8.374, 15.444], [2.125, 2.402, 13.576], [7.988, 5.89, 18.439], [2.372, 4.496, 14.32], [8.431, 5.124, 15.78], [8.13, 1.283, 15.815], [1.854, 8.147, 11.762], [8.541, 5.683, 11.199], [5.618, 8.491, 11.227], [8.744, 5.066, 13.31], [6.167, 2.808, 15.209], [6.529, 4.382, 13.773], [2.795, 2.131, 10.497], [0.254, 1.287, 12.574], [8.393, 8.473, 18.279], [4.468, 5.076, 14.619], [9.088, 10.059, 15.308]]}, "run_times": ["melt and quench of 2 cells with the learned potential PET-MAD, 64 runs (164 atoms): 2,525 to 8,018 s each on 4 vCPUs (AMD EPYC, Intel Xeon).", "r²SCAN relaxation in VASP, 128 runs (164 atoms): 1,011 to 12,956 s each on 16 vCPUs (AMD EPYC, Intel Xeon).", "HSE06 single point in VASP, 4 runs (164 atoms): 1,352 to 2,880 s each on 16 vCPUs (AMD EPYC)."]}